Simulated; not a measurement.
{"formula": "Hf2TiIn", "space_group": "P4/mmm", "property": "Bader charges", "method": {"name": "r²SCAN, with Bader's analysis of the density", "program": "our DFT code", "known_error": "In our tests on over 100 crystals, our DFT code's and VASP's mean charges of an element differed by 0.01 e in the median, and by about 0.3 e at most, in perchlorates, where our DFT code's match a calculation with all the electrons."}, "notes": ["A Bader charge is not an oxidation state: in a salt it's usually smaller, and in an alloy it also counts how the atoms share the space.", "Our own script averages the atoms' charges, and gives any maximum of the density on a bond between two like atoms of a non-metal or metalloid to those atoms.", "Electrons between the atoms, as in an electride, count as an atom's unless the density has a maximum there.", "The values leave out spin–orbit coupling."], "caution": "The crystal's structure or ground state is in some doubt; see the notes after the results.", "values": {"mean_charges_e": {"Hf": 0.39, "Ti": 0.61, "In": -1.39}, "mean_basin_volumes_Å3": {"Hf": 20.3, "Ti": 15.1, "In": 26.6}}, "structure": {"cell": {"a": 4.379, "c": 4.289}, "sites": [["Hf", "2e", 0, 0.5, 0.5], ["Ti", "1a", 0, 0, 0], ["In", "1c", 0.5, 0.5, 0]], "relaxed_in": "r²SCAN", "starting_structure": "a calculated one from the Alexandria database"}, "ground_state": {"method": "r²SCAN", "program": "our DFT code", "energy_above_hull_meV_per_atom": 21, "magnetic_order": "antiferromagnetic"}, "notes_on_the_results": {"notes": ["The remaining notes are on the crystal's structure and ground state.", "Only some starts reach its moments, and DFT often gives such a metal moments that the real one lacks, so this one's may not be real.", "In its magnetic order, a distortion strains the crystal by up to 0.3%, which is averaged out in the structure that is given."]}, "run_times": {"this_property": ["Our DFT code, r²SCAN single point with Bader charges (8 atoms, 512 k-points, spin-polarised): 41 s on 16 vCPUs (AMD EPYC)."]}}